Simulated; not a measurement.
{"series": "P_Se in monolayer WSe₂", "what_changes": "the biaxial strain", "about": "These values are gathered from the members' own records, and the series may have further members that aren't given here. A pair of members is compared in the methods that have both. The methods disagree on it if two put it in opposite orders, each by more than any stated margin, and it's otherwise too close to tell if one is within that margin. Signs are counted likewise. A percentage is null where the mean size is within the margin. Agreement between methods doesn't show that they're right.", "quantities": [{"quantity": "the neutral defect's formation energy, with every element from its own phase, in eV", "methods_and_checks": ["Plane-wave DFT, of single defects or pairs in free-standing monolayers, in cells of 72 to 252 sites at Γ, with no spin–orbit coupling. Each charge's lowest shape and spin was searched for, and charged cells are corrected to a lone defect. HSE06, r²SCAN+rVV10 and rev-vdW-DF2 are relaxed on their own lattices. The screened hybrid, whose exact exchange follows the sheet's screening, is a single point on HSE06's structure. X_Y is X on a site of Y, v a vacancy, ad an adatom and i an interstitial. The levels missed their lab check, by about 15% of the gap against 12 that were measured on substrates, and ordered those no better than chance. HSE06's type of doping was right in 24 of 26 cases. No formation energy was checked against a measurement."], "members": [{"member": "-2%", "note": "The defect overlaps its images, so this value depends on the cell's size. In r²SCAN+rVV10 it moves by +0.14 eV from Γ to the zone's boundary. In r²SCAN+rVV10 and rev-vdW-DF2 a carrier spreads over the cell, unlike in HSE06.", "HSE06": 1.59, "r²SCAN+rVV10": 1.47, "rev-vdW-DF2": 1.3}, {"member": "0%", "HSE06": 1.58, "r²SCAN+rVV10": 1.5, "rev-vdW-DF2": 1.4}, {"member": "+2%", "HSE06": 1.51, "r²SCAN+rVV10": 1.44, "rev-vdW-DF2": 1.34}, {"member": "+4%", "HSE06": 1.45, "r²SCAN+rVV10": 1.36, "rev-vdW-DF2": 1.27}], "agreement": {"margin": 0.1, "all methods": {"on_each_member's_sign": {"agree": 4, "disagree": 0}, "on_each_pair's_order": {"agree": 1, "disagree": 0, "too_close_to_tell": 5}}, "r²SCAN+rVV10 against HSE06": {"on_each_member's_sign": {"agree": 4, "disagree": 0}, "on_each_pair's_order": {"agree": 2, "disagree": 0, "too_close_to_tell": 4}, "mean_difference": -0.09, "mean_absolute_difference_as_percent_of_the_mean_size": 5.9, "mean_absolute_difference_in_changes_between_members_as_percent_of_their_mean_size": null}, "rev-vdW-DF2 against HSE06": {"on_each_member's_sign": {"agree": 4, "disagree": 0}, "on_each_pair's_order": {"agree": 1, "disagree": 0, "too_close_to_tell": 5}, "mean_difference": -0.205, "mean_absolute_difference_as_percent_of_the_mean_size": 13.4, "mean_absolute_difference_in_changes_between_members_as_percent_of_their_mean_size": null}}}, {"quantity": "the (+1/0) level, in eV above the middle of each method's own gap", "methods_and_checks": ["Plane-wave DFT, of single defects or pairs in free-standing monolayers, in cells of 72 to 252 sites at Γ, with no spin–orbit coupling. Each charge's lowest shape and spin was searched for, and charged cells are corrected to a lone defect. HSE06, r²SCAN+rVV10 and rev-vdW-DF2 are relaxed on their own lattices. The screened hybrid, whose exact exchange follows the sheet's screening, is a single point on HSE06's structure. X_Y is X on a site of Y, v a vacancy, ad an adatom and i an interstitial. The levels missed their lab check, by about 15% of the gap against 12 that were measured on substrates, and ordered those no better than chance. HSE06's type of doping was right in 24 of 26 cases. No formation energy was checked against a measurement."], "members": [{"member": "-2%", "note": "No such level was found in or near the gap."}, {"member": "0%", "note": "No such level was found in or near the gap."}, {"member": "+2%", "note": "HSE06's gap is 1.79 eV. At the charge +1 the carrier is lower when spread over the cell in HSE06 and r²SCAN+rVV10, where a higher state that holds it is counted.", "HSE06": -1.23, "screened hybrid": -1.19, "r²SCAN+rVV10": -1.07, "rev-vdW-DF2": -1.04}, {"member": "+4%", "note": "HSE06's gap is 1.49 eV.", "HSE06": -0.96, "screened hybrid": -0.92, "r²SCAN+rVV10": -0.81, "rev-vdW-DF2": -0.78}], "agreement": {"margin": 0.1, "all methods": {"on_each_member's_sign": {"agree": 2, "disagree": 0}, "on_each_pair's_order": {"agree": 1, "disagree": 0}}, "screened hybrid against HSE06": {"on_each_member's_sign": {"agree": 2, "disagree": 0}, "on_each_pair's_order": {"agree": 1, "disagree": 0}, "mean_difference": 0.04, "mean_absolute_difference_as_percent_of_the_mean_size": 3.7, "mean_absolute_difference_in_changes_between_members_as_percent_of_their_mean_size": 0.0}, "r²SCAN+rVV10 against HSE06": {"on_each_member's_sign": {"agree": 2, "disagree": 0}, "on_each_pair's_order": {"agree": 1, "disagree": 0}, "mean_difference": 0.155, "mean_absolute_difference_as_percent_of_the_mean_size": 14.2, "mean_absolute_difference_in_changes_between_members_as_percent_of_their_mean_size": 3.7}, "rev-vdW-DF2 against HSE06": {"on_each_member's_sign": {"agree": 2, "disagree": 0}, "on_each_pair's_order": {"agree": 1, "disagree": 0}, "mean_difference": 0.185, "mean_absolute_difference_as_percent_of_the_mean_size": 16.9, "mean_absolute_difference_in_changes_between_members_as_percent_of_their_mean_size": 3.7}}}, {"quantity": "the (0/-1) level, in eV above the middle of each method's own gap", "methods_and_checks": ["Plane-wave DFT, of single defects or pairs in free-standing monolayers, in cells of 72 to 252 sites at Γ, with no spin–orbit coupling. Each charge's lowest shape and spin was searched for, and charged cells are corrected to a lone defect. HSE06, r²SCAN+rVV10 and rev-vdW-DF2 are relaxed on their own lattices. The screened hybrid, whose exact exchange follows the sheet's screening, is a single point on HSE06's structure. X_Y is X on a site of Y, v a vacancy, ad an adatom and i an interstitial. The levels missed their lab check, by about 15% of the gap against 12 that were measured on substrates, and ordered those no better than chance. HSE06's type of doping was right in 24 of 26 cases. No formation energy was checked against a measurement."], "members": [{"member": "-2%", "note": "HSE06's gap is 2.15 eV. The defect overlaps its images, so this value depends on the cell's size. In r²SCAN+rVV10 it moves by -0.14 eV from Γ to the zone's boundary. In r²SCAN+rVV10, rev-vdW-DF2 and r²SCAN+rVV10 with spin–orbit coupling a carrier spreads over the cell, unlike in HSE06.", "HSE06": -0.57, "screened hybrid": -0.52, "r²SCAN+rVV10": -0.44, "rev-vdW-DF2": -0.34}, {"member": "0%", "note": "HSE06's gap is 2.08 eV. In r²SCAN+rVV10 with spin–orbit coupling a carrier spreads over the cell, unlike in HSE06.", "HSE06": -0.47, "screened hybrid": -0.42, "r²SCAN+rVV10": -0.38, "rev-vdW-DF2": -0.41}, {"member": "+2%", "note": "HSE06's gap is 1.79 eV.", "HSE06": -0.21, "screened hybrid": -0.17, "r²SCAN+rVV10": -0.14, "rev-vdW-DF2": -0.18}, {"member": "+4%", "note": "HSE06's gap is 1.49 eV.", "HSE06": -0.01, "screened hybrid": 0.02, "r²SCAN+rVV10": 0.02, "rev-vdW-DF2": 0.01}], "agreement": {"margin": 0.1, "all methods": {"on_each_member's_sign": {"agree": 3, "disagree": 0, "too_close_to_tell": 1}, "on_each_pair's_order": {"agree": 5, "disagree": 0, "too_close_to_tell": 1}}, "screened hybrid against HSE06": {"on_each_member's_sign": {"agree": 3, "disagree": 0, "too_close_to_tell": 1}, "on_each_pair's_order": {"agree": 5, "disagree": 0, "too_close_to_tell": 1}, "mean_difference": 0.0425, "mean_absolute_difference_as_percent_of_the_mean_size": 13.5, "mean_absolute_difference_in_changes_between_members_as_percent_of_their_mean_size": 3.6}, "r²SCAN+rVV10 against HSE06": {"on_each_member's_sign": {"agree": 3, "disagree": 0, "too_close_to_tell": 1}, "on_each_pair's_order": {"agree": 5, "disagree": 0, "too_close_to_tell": 1}, "mean_difference": 0.08, "mean_absolute_difference_as_percent_of_the_mean_size": 25.4, "mean_absolute_difference_in_changes_between_members_as_percent_of_their_mean_size": 16.5}, "rev-vdW-DF2 against HSE06": {"on_each_member's_sign": {"agree": 3, "disagree": 0, "too_close_to_tell": 1}, "on_each_pair's_order": {"agree": 5, "disagree": 0, "too_close_to_tell": 1}, "mean_difference": 0.085, "mean_absolute_difference_as_percent_of_the_mean_size": 27.0, "mean_absolute_difference_in_changes_between_members_as_percent_of_their_mean_size": 34.0}}}]}